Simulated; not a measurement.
{"formula": "NbNi3Pd2", "space_group": "Cmmm", "property": "optical response and colour of a metal", "method": {"name": "r²SCAN", "program": "dft", "known_error": "In our tests on 21 metals, its reflectance near 633 nm missed the measured one by 4 percentage points in the median, but by 19 to 28 in copper, TiN and AuAl₂, and in an earlier test by 38 in VN."}, "notes": ["The spectrum is that of independent particles, without local fields or spin–orbit coupling. The free electrons' damping isn't calculated, but taken as 0.1 eV. The transitions between bands are smeared by 0.1 eV, and their lifetimes, which would smooth peaks and dips, are left out.", "A reflectance is a flat surface's at normal incidence, and the colour is that of its mirror reflection in daylight. They and ε are means over polarisations. The film is free-standing and has that mean ε, and the sunlight is AM1.5G. The sphere is far smaller than the wavelength, and a value for a range is a mean over photon energy.", "The lowest plasmon is taken as the first energy at which ε₁ rises through zero with an ε₂ under 2, or under 5 if that zero is sharp."], "values": {"unscreened_plasma_energy_of_free_electrons_eV": 3.65, "least_unscreened_plasma_energy_over_polarisations_eV": 3.01, "polarisation_of_plasmon_and_onset": "along c", "lowest_plasmon_eV": null, "interband_onset_eV": null, "reflectance_percent": {"450 nm": 64, "550 nm": 65, "633 nm": 63, "650 nm": 63}, "permittivity_at_633_nm": {"ε1": -0.96, "ε2": 36}, "interband_ε2": {"0.5 eV": 65, "0.75 eV": 42, "1 eV": 45, "1.25 eV": 58, "1.5 eV": 54, "2 eV": 35, "3 eV": 22, "5 eV": 6.9}, "plasmonic_quality_−ε1/ε2_at_633_nm": 0.03, "colour_CIELAB": {"L*": 84, "a*": -2, "b*": 0, "C*": 2}, "sunlight_absorbed_by_an_opaque_piece_percent": 35, "daylight_through_a_10_nm_film_percent": 11, "width_of_hyperbolic_range_eV": 0.0, "absorption_of_a_small_sphere_in_water_um2_per_um3": {"400 to 700 nm": 9.0, "700 to 1350 nm": 2.7}, "mean_interband_ε2_from_800_to_2500_nm": 51}, "structure": {"cell": {"a": 3.806, "b": 11.273, "c": 3.65}, "sites": [["Nb", "2a", 0, 0, 0], ["Ni", "2c", 0.5, 0, 0.5], ["Ni", "4j", 0, 0.1633, 0.5], ["Pd", "4i", 0, 0.3365, 0]], "relaxed_in": "r²SCAN", "starting_structure": "a calculated one from the Alexandria database"}, "ground_state": {"method": "r²SCAN", "program": "dft", "energy_above_hull_meV_per_atom": 111, "magnetic_order": "none"}, "notes_on_the_results": {"notes": ["The free electrons' plasma energy is 3.65 eV (3.7 along a, 3.0 along b and 4.1 along c). The plasmon is given for light polarised along c, where the crystal conducts best. That polarisation's ε₁ first rises through zero at 0.78 eV, but with an ε₂ of 42 that is too damped to count as a plasmon. That polarisation has no plasmon up to 24 eV.", "Up to 8 eV, the mean ε₂ of the transitions between bands has a local peak of 60 at 1.3 eV. For light polarised along c, the ε₂ of the transitions between bands is already over 1 at 0.3 eV, the lowest energy that is looked at, so no onset is given.", "At 633 nm, by axis, ε is 0.91 + 35i along a, −2.6 + 35i along b and −1.2 + 36i along c.", "The absorption of a small sphere of it in water has no strong, clear peak between 0.5 and 5 eV, but rises to 73 μm² per μm³ by 5 eV. The sphere's plasmon needs ε₁ near −3.5 and a small ε₂.", "From 0.43 eV to 0.78 eV, ε₁ is negative for one polarisation and positive for another, and that is the widest of several such stretches. But to count as hyperbolic it has to be larger in size than ε₂ in both, and no such range is 0.05 eV wide. Within that stretch it comes nearest at 0.64 eV, where ε is 16 + 50i along a, 5.3 + 51i along b and −19 + 60i along c."]}, "run_times": {"this_property": ["r²SCAN single point with independent-particle optics (6 atoms, 756 k-points, 378-point k-mesh for the optics, 109 bands, k·p interpolation between the k-points): 2.1 min on 4 vCPUs (Intel Xeon)."]}}